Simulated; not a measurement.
{"formula": "Ag3ZrBr2Cl6", "space_group": "C2/m", "property": "plasma frequency and Fermi velocity", "method": {"name": "r²SCAN+rVV10", "program": "The DFT code and BoltzTraP2 26.3.1", "known_error": "In our tests on 28 metals, its plasma frequencies missed the measured ones by 13% in the median and were mostly too high, most of all in the magnets Fe and FeSn, at 1.7 and 2.6 times the measured."}, "notes": ["BoltzTraP2 interpolated the bands from 554 irreducible k-points. The sums over the Fermi surface are at 300 K, without spin–orbit coupling. The plasma frequency is Drude's, unscreened. All electrons are taken to have one mean free path λ, which isn't calculated. Correlations that make electrons heavier are left out."], "caution": "The crystal's structure or ground state is in some doubt; see the notes after the results.", "values": {"plasma_frequency_eV": 1.27, "rms_fermi_velocity_1e5_m_per_s": 1.62, "resistivity_times_mean_free_path_1e-16_ohm_m2": 52.0, "lowest_plasma_frequency_eV": 0.99, "highest_plasma_frequency_eV": 1.65, "resistivity_times_mean_free_path_along_best_axis_1e-16_ohm_m2": 32.8, "resistivity_times_mean_free_path_along_worst_axis_1e-16_ohm_m2": 79.3}, "structure": {"cell": {"a": 13.622, "b": 7.475, "c": 5.911, "beta": 93.26}, "sites": [["Ag", "2a", 0, 0, 0], ["Ag", "4f", 0.25, 0.25, 0.5], ["Zr", "2d", 0, 0.5, 0.5], ["Br", "4i", 0.1738, 0, 0.2268], ["Cl", "4i", 0.3629, 0, 0.7543], ["Cl", "8j", 0.0822, 0.2611, 0.7359]], "relaxed_in": "r²SCAN+rVV10", "starting_structure": "a calculated one from the Alexandria database"}, "ground_state": {"method": "r²SCAN+rVV10", "program": "dft", "energy_above_hull_meV_per_atom": 27, "magnetic_order": "none"}, "notes_on_the_results": {"notes": ["The plasma frequency is 1.65 eV at 9° from [101], 1.07 at 29° from c and 0.99 along b, with a root mean square of 1.27. On their own k-mesh, these sums have 0.59 states per eV and atom at the Fermi level.", "The resistivity times λ is 32.8 × 10⁻¹⁶ Ω m² at 14° from [101], 68.8 at 29° from [10−1] and 79.3 along b, with a harmonic mean of 52.0.", "The remaining notes are on the crystal's structure and ground state.", "The ground state's Fermi level lies about 0.2 eV below a gap of about 2.1 eV, with 1 hole between them for every 12 atoms.", "By the formula's charges, there are holes on its Ag or its anions, which r²SCAN+rVV10 may spread too far. So the real crystal may have moments or a gap, as most other salts with such holes do in our calculations."]}, "run_times": {"this_property": ["r²SCAN+rVV10 single point with band energies, 5 runs (12 atoms, 160 k-points): from 17 s (bands at 78 k-points) to 46 s (bands at 320 k-points) on 16 vCPUs (Intel Xeon), summing to 3.0 min.", "BoltzTraP2, band interpolation and Boltzmann transport, 3 runs (12 atoms, 3 bands): from 2 s (78 irreducible k-points) to 3 s (554 irreducible k-points) on 4 vCPUs (AMD EPYC), summing to 8 s.", "Together these used 49 vCPU-minutes."]}}